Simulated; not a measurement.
{"formula": "Na5I4Cl", "space_group": "I4/mmm", "property": "spin–orbit splittings at the band edges", "method": {"name": "r²SCAN with spin–orbit coupling", "program": "dft", "known_error": "In our tests on 11 semiconductors with no atom heavier than tellurium, r²SCAN's split-off energies were typically 5% under the measured ones (in Carrier and Wei, arXiv:cond-mat/0403409), while its gaps are usually too narrow, and its spin splittings have had only one test against measurement (Sakano et al., arXiv:1205.3005)."}, "notes": ["The bands, and so the gap, were made self-consistent with spin–orbit coupling, with no atom moved.", "The crystal has an inversion, which with time reversal keeps every level twofold, so no band's spins are split.", "The remaining notes are on the crystal's structure and ground state.", "The gap of a halide in r²SCAN+rVV10 is typically 25 to 35% too narrow, by our tests.", "With spin–orbit coupling a gap in r²SCAN+rVV10 is usually too narrow, so it needn't be nearer the real one than the gap without."], "caution": "Some of these results are doubtful; see the notes after them.", "values": {"r²SCAN_gap_without_the_coupling_eV": 4.49, "r²SCAN_gap_with_the_coupling_eV": 4.16, "valence_top_at": "Γ", "conduction_bottom_at": "Γ", "valence_spin_splitting_meV": 0, "valence_spin_splitting_coefficient_α_eV_Å": 0, "conduction_spin_splitting_meV": 0, "conduction_spin_splitting_coefficient_α_eV_Å": 0}, "structure": {"cell": {"a": 4.446, "c": 31.174}, "sites": [["Na", "2a", 0, 0, 0], ["Na", "4e", 0, 0, 0.2005], ["Na", "4e", 0, 0, 0.4102], ["I", "4e", 0, 0, 0.0971], ["I", "4e", 0, 0, 0.3029], ["Cl", "2b", 0, 0, 0.5]], "relaxed_in": "r²SCAN+rVV10", "starting_structure": "a calculated one from the Alexandria database"}, "ground_state": {"method": "r²SCAN+rVV10", "program": "dft", "energy_above_hull_meV_per_atom": 29, "magnetic_order": "none"}, "notes_on_the_results": {"notes": ["Without the coupling, the valence edge at Γ has three levels within 117 meV. With it, the second pair of levels there lies 92 meV lower than the first, and the third 288 meV lower. The closest fit to one threefold level has a split-off energy of 221 meV. That doesn't count as a value, since without the coupling another level lies only 156 meV beyond them, and may be among those pairs.", "Without the coupling, the conduction edge isn't a threefold level that lies clear of the other bands, so it gets no split-off energy."]}, "run_times": {"this_property": ["r²SCAN single point, 2 runs (10 atoms): 5 s (25 k-points) and 10 s (144 k-points) on 4 vCPUs (Intel Xeon).", "r²SCAN single point with band energies, 4 runs (10 atoms, 25 k-points): from 6 s (bands at 4 k-points) to 24 s (bands at 49 k-points) on 4 vCPUs (Intel Xeon), summing to 46 s.", "r²SCAN+SOC single point with band energies (10 atoms, 25 k-points, with a search for the band edges over many further k-points): 10 s on 16 vCPUs (Intel Xeon).", "Together these used 6.7 vCPU-minutes."]}}